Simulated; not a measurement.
{"series": "Na adatoms on faces of W", "what_changes": "the face", "about": "These values are gathered from the members' own records, and the series may have further members that aren't given here. A pair of members is compared in the methods that have both. The methods disagree on it if two put it in opposite orders, each by more than any stated margin, and it's otherwise too close to tell if one is within that margin. Signs are counted likewise. A percentage is null where the mean size is within the margin. Agreement between methods doesn't show that they're right.", "quantities": [{"quantity": "barrier for hopping, in the easiest direction, in eV", "methods_and_checks": ["Plane-wave PAW in the DFT code. Sites and paths were searched on a learned potential that was corrected to each member's first method, and were converged in every semilocal one, while any hybrid's values are single points. A barrier for hopping is the highest saddle on the lowest route that was found from the adatom's lowest site to a copy of it, less that site's energy. On flat faces, mostly of metals, r²SCAN+rVV10's barriers have a median error of 26% against 87 measurements, which misses our mark of 20%."], "members": [{"member": "W(100)", "note": "Its own record lists a doubt.", "r²SCAN+rVV10": 0.122, "PBEsol": 0.142, "RPBE": 0.136}, {"member": "W(110)", "r²SCAN+rVV10": 0.043, "PBEsol": 0.049, "RPBE": 0.047}, {"member": "W(211)", "note": "Its own record lists a doubt.", "PBEsol": 0.067, "r²SCAN+rVV10": 0.05, "RPBE": 0.064}], "agreement": {"margin": 0.02, "all methods": {"on_each_member's_sign": {"agree": 3, "disagree": 0}, "on_each_pair's_order": {"agree": 2, "disagree": 0, "too_close_to_tell": 1}}, "PBEsol against r²SCAN+rVV10": {"on_each_member's_sign": {"agree": 3, "disagree": 0}, "on_each_pair's_order": {"agree": 2, "disagree": 0, "too_close_to_tell": 1}, "mean_difference": 0.0143, "mean_absolute_difference_as_percent_of_the_mean_size": 20.0, "mean_absolute_difference_in_changes_between_members_as_percent_of_their_mean_size": 17.7}, "RPBE against r²SCAN+rVV10": {"on_each_member's_sign": {"agree": 3, "disagree": 0}, "on_each_pair's_order": {"agree": 2, "disagree": 0, "too_close_to_tell": 1}, "mean_difference": 0.0107, "mean_absolute_difference_as_percent_of_the_mean_size": 14.9, "mean_absolute_difference_in_changes_between_members_as_percent_of_their_mean_size": 12.7}}}, {"quantity": "barrier for hopping, in any other direction, in eV", "methods_and_checks": ["Plane-wave PAW in the DFT code. Sites and paths were searched on a learned potential that was corrected to each member's first method, and were converged in every semilocal one, while any hybrid's values are single points. A barrier for hopping is the highest saddle on the lowest route that was found from the adatom's lowest site to a copy of it, less that site's energy. On flat faces, mostly of metals, r²SCAN+rVV10's barriers have a median error of 26% against 87 measurements, which misses our mark of 20%."], "members": [{"member": "W(100)", "note": "Its own record lists a doubt.", "PBEsol": 0.166, "RPBE": 0.145}, {"member": "W(211)", "note": "Its own record lists a doubt.", "PBEsol": 0.501, "r²SCAN+rVV10": 0.494, "RPBE": 0.46}], "agreement": {"margin": 0.02, "all methods": {"on_each_member's_sign": {"agree": 2, "disagree": 0}, "on_each_pair's_order": {"agree": 1, "disagree": 0}}, "RPBE against PBEsol": {"on_each_member's_sign": {"agree": 2, "disagree": 0}, "on_each_pair's_order": {"agree": 1, "disagree": 0}, "mean_difference": -0.031, "mean_absolute_difference_as_percent_of_the_mean_size": 9.3, "mean_absolute_difference_in_changes_between_members_as_percent_of_their_mean_size": 6.0}}}, {"quantity": "adsorption energy, in eV", "methods_and_checks": ["Plane-wave PAW in the DFT code. Sites and paths were searched on a learned potential that was corrected to each member's first method, and were converged in every semilocal one, while any hybrid's values are single points. An adsorption energy is from the clean slab and the free atom, and is negative where the atom binds. Against 26 measured adsorption energies of metal atoms, nearly all on metals, r²SCAN+rVV10's median error is 26% (0.53 eV; always guessing the measured median gives 15%), and it binds too strongly in 21. That misses our mark of 10%."], "members": [{"member": "W(100)", "note": "Its own record lists a doubt.", "r²SCAN+rVV10": -2.225, "PBEsol": -2.148, "RPBE": -1.85}, {"member": "W(110)", "r²SCAN+rVV10": -2.402, "PBEsol": -2.294, "RPBE": -1.98}, {"member": "W(211)", "note": "Its own record lists a doubt.", "PBEsol": -2.244, "r²SCAN+rVV10": -2.326, "RPBE": -1.92}], "agreement": {"margin": 0.02, "all methods": {"on_each_member's_sign": {"agree": 3, "disagree": 0}, "on_each_pair's_order": {"agree": 3, "disagree": 0}}, "PBEsol against r²SCAN+rVV10": {"on_each_member's_sign": {"agree": 3, "disagree": 0}, "on_each_pair's_order": {"agree": 3, "disagree": 0}, "mean_difference": 0.089, "mean_absolute_difference_as_percent_of_the_mean_size": 3.8, "mean_absolute_difference_in_changes_between_members_as_percent_of_their_mean_size": 17.5}, "RPBE against r²SCAN+rVV10": {"on_each_member's_sign": {"agree": 3, "disagree": 0}, "on_each_pair's_order": {"agree": 3, "disagree": 0}, "mean_difference": 0.401, "mean_absolute_difference_as_percent_of_the_mean_size": 17.3, "mean_absolute_difference_in_changes_between_members_as_percent_of_their_mean_size": 26.6}}}]}